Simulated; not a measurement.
{"formula": "K2Na2US4", "space_group": "C2/m", "property": "magnetic ground state among collinear orders", "method": {"name": "r²SCAN+rVV10", "program": "dft", "known_error": "On compounds of Ce, Yb and the actinides in our tests, it told rightly whether a magnet has a net moment or is an antiferromagnet in 29 of 41, and gave moments to 30 of 43 that have no magnetic order. Its competing phases and elements may have used any of our builds. Put on one zero, their energies agreed within 0.13 meV per atom in nine of ten, but about one magnetic run in fifty ended in another state."}, "notes": ["The moments are spins alone, and a site's is that within a sphere whose radius is about 0.4 of its atom's shortest bond.", "A label such as S1 counts that element's sites, in the structure's order.", "The values with spin–orbit coupling rest on a further run, with no atom moved and the spins started along c. All the others leave it out. A small change in an actinide's spin doesn't show that the coupling matters little.", "A partly filled 5f shell has several states in r²SCAN, and a calculation can end in one that is up to 0.1 eV per atom above the lowest, with another gap and another ranking of the magnetic orders.", "The moments on uranium are the spins alone, without the orbital moment, which opposes the spin and is usually as large or larger. The real moments on uranium, and their order, may be quite different, or they may vanish.", "r²SCAN puts the filled 5f levels of uranium too high and the empty ones too low, so the real gap may be much wider than r²SCAN's.", "With spin–orbit coupling a gap in r²SCAN+rVV10 is usually too narrow, so it needn't be nearer the real one than the gap without."], "caution": "Some of these results are doubtful; see the notes after them.", "values": {"magnetic_order": "antiferromagnetic", "kind_of_order_is_decided_in_this_method": true, "net_moment_μB_per_formula_unit": 0.0, "site_moments_μB": {"U": [1.91, -1.91], "S1": [0.04, -0.04]}, "with_spin_orbit": {"sizes_of_spin_moments_μB": {"U": 1.77}}, "without_it_on_the_same_k_points": {"sizes_of_spin_moments_μB": {"U": 1.91}}, "list_of_orders": [{"order": "the ground state's order (spins opposed in all of the U–U pairs at 4.24 Å, half at 7.63 Å and half at 8.62 Å)", "energy_meV_per_magnetic_atom": -49}, {"order": "parallel spins", "energy_meV_per_magnetic_atom": 0}, {"order": "spins opposed in none of the U–U pairs at 4.24 Å, all at 7.63 Å and all at 8.62 Å", "energy_meV_per_magnetic_atom": 0.4}, {"order": "spins opposed in none of the U–U pairs at 4.24 Å, none at 7.63 Å and all at 8.62 Å", "energy_meV_per_magnetic_atom": 0.4}]}, "structure": {"cell": {"a": 14.652, "b": 4.244, "c": 10.409, "beta": 127.19}, "sites": [["K", "4i", 0.1774, 0, 0.7954], ["Na", "4i", 0.3523, 0, 0.6188], ["U", "2a", 0, 0, 0], ["S", "4i", 0.2094, 0, 0.2859], ["S", "4i", 0.4331, 0, 0.102]], "relaxed_in": "r²SCAN+rVV10", "starting_structure": "a calculated one from the Alexandria database"}, "ground_state": {"method": "r²SCAN+rVV10", "program": "dft", "energy_above_hull_meV_per_atom": 56}, "notes_on_the_results": {"notes": ["By their coarse meshes of k-points, the list's energies can be several meV off.", "Spins are opposed in all of the U–U pairs at 4.24 Å. The spins form alternating (1 1 −1) layers, 3.9 Å apart.", "This is the lowest state found from six collinear starts. The list's distances and energies, per U, are from rougher runs with fewer k-points, on the structure relaxed from parallel spins. With the two compared states relaxed and with the full k-points, this state lies 2.1 meV per U below parallel spins. The list leaves out further states, from +0.6 up. In the list, the state at +0.4 is a metal.", "The list's differences are far larger than the final runs', so its states probably have other fillings of the orbitals, and those differences aren't couplings of the spins."]}}